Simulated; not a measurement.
{"formula": "RbAgBrCl", "space_group": "Cmcm", "property": "relaxed structure and formation energy", "method": {"name": "r²SCAN+rVV10", "program": "dft"}, "notes": ["A learned potential took the relaxation's first steps, and DFT finished it. No distortion of lower symmetry was looked for, except any that an order of spins or orbitals brings, so the crystal may be unstable against one.", "The hull is built from a list of measured and predicted phases of these elements, in the same method. Most of those were relaxed by a learned potential and then loosely by DFT, which in a few left the potential's cell as it was.", "In our tests the cohesive energies of 22 transition metals missed by 0.4 eV per atom on average, and a compound carries its elements' errors in proportion.", "The formation energy is relative to bcc Rb, fcc Ag, solid Br₂ and Cl₂ molecules.", "Our list of phases has no other structure of this formula, so none was compared.", "r²SCAN+rVV10 puts Cu's and Ag's filled d levels too high, so such a compound's gap is typically 1 to 2 eV too narrow, and can close."], "structure": {"cell": {"a": 4.093, "b": 19.801, "c": 5.611}, "sites": [["Rb", "4c", 0, 0.0716, 0.25], ["Ag", "4c", 0, 0.3059, 0.25], ["Br", "4c", 0, 0.7089, 0.25], ["Cl", "4c", 0, 0.4357, 0.25]], "relaxed_in": "r²SCAN+rVV10", "before_relaxation": {"source": "a calculated one, made by putting other elements into a structure from the Materials Project or the Crystallography Open Database and relaxing it with the learned potential PET-OMat", "space_group": "Cmcm", "cell": {"a": 4.341, "b": 19.54, "c": 5.852}, "sites": [["Rb", "4c", 0, 0.075, 0.25], ["Ag", "4c", 0, 0.3044, 0.25], ["Br", "4c", 0, 0.7144, 0.25], ["Cl", "4c", 0, 0.4354, 0.25]]}}, "values": {"formation_energy_eV_per_atom": -1.336, "energy_above_hull_meV_per_atom": 23, "cohesive_energy_eV_per_atom": 3.03, "band_gap_eV": 2.31, "gap_is_direct": false, "least_direct_gap_eV": 3.02, "density_g_per_cm3": 4.51, "volume_Å3_per_atom": 28.43, "magnetic_order": "none", "dimensions_of_bonding": 3, "is_polar": false, "nearest_neighbours_Å": {"Ag–Cl": 2.57, "Ag–Br": 2.81, "Rb–Cl": 3.38}, "neighbours": {"Rb": "6 Cl (2 at 3.38 and 4 at 3.48 Å) and 2 Br at 3.40 Å [RbCl₆Br₂ cube]", "Ag": "1 Cl at 2.57 Å and 4 Br (2 at 2.81 and 2 at 2.82 Å) [distorted AgClBr₄ trigonal bipyramid]", "Br": "4 Ag (2 at 2.81 and 2 at 2.82 Å) and 2 Rb at 3.40 Å", "Cl": "1 Ag at 2.57 Å and 6 Rb (2 at 3.38 and 4 at 3.48 Å)"}, "shortest_distances_of_other_pairs_Å": {"Rb–Rb": 3.99}, "lowest_mixture_of_other_formulas": [{"formula": "AgBr", "space_group": "Fm-3m", "share_of_atoms": 0.5, "formation_energy_eV_per_atom": -0.436, "structure_is_from": "the Materials Project"}, {"formula": "RbCl", "space_group": "Pm-3m", "share_of_atoms": 0.5, "formation_energy_eV_per_atom": -2.282, "structure_is_from": "the Materials Project"}], "energy_above_that_mixture_meV_per_atom": 23}, "notes_on_the_results": {"notes": ["Through its 4 Br and 1 Cl, Ag shares edges with 4 Ag, and corners with 4 Ag (Ag–Br–Ag 94 to 168°). That count leaves out Rb.", "The RbCl in the mixture lies 5 meV per atom below its usual form, which is in space group Fm-3m (COD 9009736).", "No moments survive from a start with parallel spins.", "The band gap is indirect, from a point near k = (0.36, 0.03, 0.49) to Γ. The least direct gap lies at Γ. Here k is in the reciprocal axes of the conventional cell."], "on_the_method": {"known_error": "On compounds with a large volume per atom in our tests, it missed measured formation enthalpies by 0.06 eV per atom and volumes by 1.7% on average. Its competing phases and elements may have used any of our builds. Put on one zero, their energies agreed within 0.13 meV per atom in nine of ten, but about one magnetic run in fifty ended in another state."}}, "run_times": {"relaxation_and_ground_state": ["The learned potential PET-MAD, first guess at the structure, which DFT may not use (8 atoms): 11 s on 4 vCPUs (AMD EPYC).", "r²SCAN+rVV10 single point, 2 runs (8 atoms): 18 s (40 k-points, spin-polarised) and 19 s (160 k-points) on 4 vCPUs (Intel Xeon).", "r²SCAN+rVV10 relaxation (8 atoms, 40 k-points, 7 steps): 25 s on 4 vCPUs (Intel Xeon).", "r²SCAN+rVV10 single point with band energies, 4 runs (8 atoms, 40 k-points): from 14 s (bands at 8 k-points) to 26 s (bands at 77 k-points) on 4 vCPUs (Intel Xeon), summing to 77 s.", "Together these used 10 vCPU-minutes."]}}